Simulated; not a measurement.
{"film": "amorphous In–Ga–Zn oxide (In:Ga:Zn = 1:3:6)", "defect": "one added H", "method": "Plane-wave PAW DFT in VASP 6.6.1, with the potentials In_d, Ga_d_GW, Zn, O and H, at 450 eV, in a periodic amorphous cell of about 72 metal atoms, made self-consistent at the one k-point (¼, ¼, ¼). Each run begins with a rough one in PBEsol, which in a charged cell gives a BRMIX warning, as it starts from neutral atoms. Every run is a single point at a structure that r²SCAN relaxed in our DFT code, in a cell that a learned potential had quenched. A defect's structure is a minimum from a search about one site. It needn't be the lowest there, nor its charge the stable one. The cell has one defect for about 100 O, and a uniform background cancels any charge. Its O are matched to the perfect film's by the least movement, which also names any vacant site, and a distance from the defect is from the nearest of that site and its H. r²SCAN and LAK are meta-GGAs, and HSE06 is a screened hybrid. A quadrupole coupling, as NMR sees it, is C_Q = eQV_zz/h, where V_zz is the largest principal value in size of the electric field gradient at the nucleus, with the atoms at rest and no spin. η is that tensor's asymmetry, from 0 to 1, and near 1 the sign of C_Q means little. Q is 2.85783 for ²H, −25.58 for ¹⁷O, 772 for ¹¹⁵In, 107 for ⁷¹Ga and 122 for ⁶⁷Zn, in mb (Pyykkö, Mol. Phys. 116, 1328, 2018), the last good to 8%. The cores are frozen, so their polarisation is left out. The atoms described are any H, any hydroxyl's O, the nearest metal to any H on metal and, where electrons are trapped, the nearby metal or pair of metals whose spheres gain most s electrons in r²SCAN. Beside an H, those must also match the metals that hold the electrons in our DFT code. If that leaves no O or no metal, the most changed one is added, which is that within 4 Å whose 1s level the defect moves most, up or down. In, Ga and Zn count as bonded to O within 2.65, 2.35 and 2.5 Å, and to H within 2.45, 2.2 and 2.25, and H to O within 1.3.", "film's_making": "The film is modelled by 8 cubic, periodic and stoichiometric cells of 154 atoms, with no surface and no hydrogen of their own. A learned potential cooled each from a melt, at 10 K/ps from 1,900 to 700 K, at no pressure. r²SCAN relaxed the cells to zero pressure, though a cube keeps a shear stress of about 1 GPa, and aged them: it put a vacancy (neutral, and +2) or a proton at each O, or a hydride beside each metal atom, relaxed, undid that and relaxed again, and kept any form that was over 0.04 eV lower with no O–O or metal–metal bond. A wider search can still find lower ones. A sputtered or ALD film isn't made so, and its structure may differ.", "known_errors": "Against PySCF's r²SCAN with all electrons in 11 small molecules, the gradients at In, Ga and Zn were on average 10 to 12% too small with the usual potentials, and 2 to 4% with semicore ones, which free the next s and p shells. With either they were about 4% too small at O, and 3% too large at H. In four cells of amorphous InGaZnO₄, semicore potentials raised In's by 10%, Ga's by 9% and Zn's by 4%. No value here is corrected for that. In five defects' cells with the usual potentials, a cutoff of 600 eV or four k-points moved an element's in r²SCAN by under 1% on average. No larger cell was tried, and no second code has repeated a film.", "lab_check": "Against seven measured couplings of Zn, Ga and O in crystalline oxides and hydroxides, r²SCAN's median miss was 20%, which misses our bar of 15%, LAK's 20% and HSE06's 18%. r²SCAN's were 20 to 26% too small at three Ga, 43% at the one Zn, and up to 17% too large at three O. With semicore potentials, which we tried afterwards, its median miss was 18%. We found none at In or H, or in a film.", "series": "Quadrupole couplings: added H atoms in amorphous In–Ga–Zn oxide (In:Ga:Zn = 1:3:6)", "cell": {"name": "cell 8, site 110", "atoms_with_no_defect": "In7 Ga21 Zn42 O84", "side_Å": 12.48, "film's_density_g/cm³": 5.44}, "charge": "−1", "hydrogen_is": "a hydroxyl", "atoms_within_4_Å_of_the_defect_or_described_below,_by_their_numbers_in_this_cell,_xyz_in_Å": "H 154: 0.00 0.00 0.00; O 89: 0.01 0.55 -0.83; O 133: -0.01 -0.99 1.33; Ga 8: 1.34 1.87 -0.99; Zn 49: -0.19 -0.58 -2.47; O 104: -0.38 -2.26 -1.53; In 6: 0.51 -2.89 0.52; In 1: 1.92 -0.55 2.25; Ga 10: -1.41 -0.97 2.50; O 73: 2.84 1.02 -0.39; O 128: 2.49 -1.68 0.59; Zn 54: 2.85 -0.78 -1.05; O 135: 1.01 3.15 0.32; O 130: -1.56 0.81 2.88; Ga 26: -1.81 2.46 -1.53; O 110: 1.81 -1.17 -2.74; O 122: 1.92 1.56 2.53; Zn 40: -2.80 1.61 1.67; O 86: -2.12 2.97 0.34; Zn 61: 0.11 1.63 3.50; O 146: 1.55 2.42 -2.72; O 77: -3.22 1.26 -1.94; Zn 66: -0.28 2.44 -3.42", "about_this_form": ["A wider search in r²SCAN has since found a lower form at this site and charge.", "In r²SCAN this form's highest filled level lies over the conduction edge or within 0.3 eV of it, so in a larger cell the band may take its electrons.", "Its H is bonded as at charge +1, and metals nearby trap the two further electrons. Except in Ga-rich films with no In, such forms nearly always lie over their site's form at +1 in HSE06, even with the Fermi level at the conduction edge."], "nuclei": [{"nucleus": "²H of atom 154", "is": "a hydroxyl's H", "neighbours_(and_how_many_O_each_metal_has)": "nearest O at 1.001 and 1.66 Å; its O has Ga at 1.87 Å (4 O), Zn at 2.00 Å (4 O)", "C_Q_MHz": {"r²SCAN": 0.193, "LAK": 0.191, "HSE06": 0.193}, "η": {"r²SCAN": 0.06, "LAK": 0.06, "HSE06": 0.06}}, {"nucleus": "¹⁷O of atom 89", "is": "a hydroxyl's O", "neighbours_(and_how_many_O_each_metal_has)": "Ga at 1.87 Å (4 O), Zn at 2.00 Å (4 O); H at 1.001 Å", "from_the_defect_Å": 1.0, "in_the_perfect_film": "Ga at 1.84 Å (4 O), Ga at 1.86 Å (4 O), Zn at 2.01 Å (4 O)", "moved_from_there_Å": 0.89, "in_the_perfect_film_in_r²SCAN": {"C_Q_MHz": 5.15, "η": 0.59}, "C_Q_MHz": {"r²SCAN": -4.97, "LAK": -5.11, "HSE06": 5.15}, "η": {"r²SCAN": 0.98, "LAK": 0.92, "HSE06": 0.98}}, {"nucleus": "⁷¹Ga of atom 26", "is": "a metal with a share of the trapped electrons", "neighbours": "O at 1.90, 1.92 and 1.96 Å; nearest metal Zn at 2.43 Å", "from_the_defect_Å": 3.41, "in_the_perfect_film": "O at 1.82, 1.84, 1.86 and 1.90 Å; nearest metal Zn at 2.95 Å", "moved_from_there_Å": 0.38, "s_electrons_gained_in_r²SCAN": 0.16, "in_the_perfect_film_in_r²SCAN": {"C_Q_MHz": 10.6, "η": 0.58}, "C_Q_MHz": {"r²SCAN": 17.6, "LAK": 18.3, "HSE06": 18.7}, "η": {"r²SCAN": 0.89, "LAK": 0.99, "HSE06": 0.96}}, {"nucleus": "⁶⁷Zn of atom 66", "is": "a metal with a share of the trapped electrons", "neighbours": "O at 1.94, 1.96 and 2.09 Å; nearest metal Ga at 2.43 Å", "from_the_defect_Å": 4.21, "in_the_perfect_film": "O at 1.90, 1.91, 2.05 and 2.32 Å; nearest metal Ga at 2.95 Å", "moved_from_there_Å": 0.27, "s_electrons_gained_in_r²SCAN": 0.06, "in_the_perfect_film_in_r²SCAN": {"C_Q_MHz": 31.2, "η": 0.94}, "C_Q_MHz": {"r²SCAN": -16.1, "LAK": -16.2, "HSE06": -16.2}, "η": {"r²SCAN": 0.64, "LAK": 0.71, "HSE06": 0.78}}], "other_atoms_within_4_Å": {"columns": "the atom (and its neighbours), its distance from the defect in Å, C_Q in MHz in the perfect film in r²SCAN, the same here in r²SCAN, LAK and HSE06, and η here in r²SCAN", "rows": ["O 133 (In2Ga) 1.66 3.93 2.61 2.43 2.75 0.57", "Ga 8 (4 O) 2.50 17.6 -9.3 -9.4 -9.6 0.76", "Zn 49 (4 O) 2.54 -23.9 -22.9 -23.4 -24.2 0.69", "O 104 (InZn3) 2.76 -2.79 -2.23 -2.03 -2.31 0.41", "In 6 (6 O) 2.98 -191 154 153 162 0.87", "In 1 (5 O) 3.01 194 -213 -211 -226 0.57", "Ga 10 (4 O) 3.03 18.0 17.3 17.2 17.8 0.71", "O 73 (GaZn2) 3.04 -4.44 3.86 3.58 4.05 0.86", "O 128 (In2Zn2) 3.06 -2.89 -2.98 -2.86 -3.09 0.64", "Zn 54 (4 O) 3.14 14.7 12.8 13.0 13.1 0.80", "O 135 (Ga3) 3.33 5.81 5.79 5.41 5.99 0.27", "O 130 (GaZn2) 3.37 4.23 4.44 4.07 4.67 0.18", "O 110 (GaZn3) 3.49 -2.23 -2.57 -2.45 -2.69 0.38", "O 122 (InGaZn2) 3.54 4.50 4.53 4.28 4.70 0.93", "Zn 40 (4 O) 3.64 -18.4 -12.7 -12.6 -13.0 0.91", "O 86 (Ga2Zn2) 3.67 2.50 2.04 1.90 2.09 0.30", "Zn 61 (4 O) 3.87 17.8 18.5 18.8 18.8 0.09", "O 146 (Ga2Zn) 3.96 5.72 5.45 5.06 5.61 0.42", "O 77 (Ga2Zn) 3.96 5.78 5.43 5.05 5.58 0.61"]}, "run_times": ["r²SCAN ground state, with core levels and field gradients, in VASP, 2 runs (154 to 155 atoms): 415 to 494 s each on 16 vCPUs (AMD EPYC, Intel Xeon).", "LAK ground state, with core levels and field gradients, in VASP (155 atoms): 538 s on 16 vCPUs (AMD EPYC).", "HSE06 ground state, with core levels and field gradients, in VASP (155 atoms): 2,693 s on 16 vCPUs (Intel Xeon)."]}